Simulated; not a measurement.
{"formula": "PbCl2", "space_group": "Pnma", "property": "Seebeck coefficient against doping and temperature", "of": {"carriers": "holes"}, "method": {"name": "Boltzmann equation at a constant relaxation time, on HSE06's bands with spin–orbit coupling, as our own script fitted them to its levels and r²SCAN's", "program": "The DFT code and BoltzTraP2 26.3.1", "known_error": "In our only tests with gaps over 1 eV in r²SCAN, on three oxides and TiCoSb, whose gaps reach 2.2 eV, it fell short of all 14 measured coefficients, typically by a third. Our checks add no k-points between the lines that a note describes, so a value can occasionally be off by several times what they show, above all where many bands cross near an edge, as in a supercell."}, "notes": ["Each mass is that of one parabolic band with as many holes and the same conductivity or Seebeck coefficient.", "The values without an axis are for grains of all orientations side by side.", "While one sign of carrier conducts, the coefficient depends on how the relaxation time changes with energy, and not on its length. The second set of values has scattering in proportion to the density of states, which in doped crystals missed measurements by more, nearly always falling short, and sometimes had the wrong sign.", "Doping only moves the Fermi level in the static crystal's bands, which is crude at 10²¹ per cm³. Phonon drag and polarons are left out, and whether the crystal can be so doped or so heated isn't calculated.", "The remaining notes are on the crystal's structure and ground state.", "Without spin–orbit coupling, the gap in r²SCAN+rVV10 of a halide of Tl or Pb is typically about 10% too narrow.", "With spin–orbit coupling a gap in r²SCAN+rVV10 is usually too narrow, so it needn't be nearer the real one than the gap without."], "caution": "Some of these results are doubtful; see the notes after them.", "structure": {"cell": {"a": 7.564, "b": 4.52, "c": 9.05}, "sites": [["Pb", "4c", 0.2382, 0.25, 0.0966], ["Cl", "4c", 0.0207, 0.25, 0.8382], ["Cl", "4c", 0.1422, 0.25, 0.4247]], "relaxed_in": "r²SCAN+rVV10", "starting_structure": "a measured one from the Crystallography Open Database"}, "values": {"net_doping_per_cm3": [1e+18, 1e+19, 1e+20, 1e+21], "seebeck_coefficient_microvolt_per_K": {"300 K": [658, 460, 266, 103], "600 K": [762, 564, 367, 184], "900 K": [819, 621, 423, 232]}, "seebeck_coefficient_with_scattering_by_density_of_states_microvolt_per_K": {"300 K": [598, 400, 208, 42], "600 K": [690, 491, 294, 110], "900 K": [754, 556, 358, 170]}, "seebeck_coefficient_by_axis_microvolt_per_K": {"a": {"300 K": [650, 452, 258, 96], "600 K": [751, 552, 356, 173], "900 K": [809, 611, 413, 222]}, "b": {"300 K": [667, 470, 276, 110], "600 K": [771, 573, 376, 192], "900 K": [830, 632, 434, 242]}, "c": {"300 K": [667, 469, 274, 110], "600 K": [774, 575, 379, 196], "900 K": [825, 627, 429, 236]}}, "conductivity_over_relaxation_time_1e18_per_ohm_m_s": {"300 K": [0.014, 0.14, 1.4, 12], "600 K": [0.01, 0.1, 1.0, 9.0], "900 K": [0.0078, 0.078, 0.77, 7.1]}, "conductivity_over_relaxation_time_by_axis_1e18_per_ohm_m_s": {"a": {"300 K": [0.023, 0.22, 2.2, 18], "600 K": [0.015, 0.15, 1.5, 13], "900 K": [0.011, 0.11, 1.1, 9.5]}, "b": {"300 K": [0.012, 0.12, 1.2, 11], "600 K": [0.0097, 0.097, 0.96, 8.7], "900 K": [0.0076, 0.076, 0.76, 7.1]}, "c": {"300 K": [0.0083, 0.083, 0.83, 7.5], "600 K": [0.0066, 0.066, 0.65, 5.9], "900 K": [0.0051, 0.051, 0.51, 4.8]}}, "fermi_level_below_the_valence_band_top_eV": {"300 K": [-0.13, -0.07, -0.01, 0.08], "600 K": [-0.33, -0.21, -0.09, 0.04], "900 K": [-0.56, -0.39, -0.21, -0.02]}, "conductivity_mass_in_electron_masses": {"300 K": [1.9, 2.0, 2.0, 2.3], "600 K": [2.7, 2.7, 2.7, 3.1], "900 K": [3.6, 3.6, 3.6, 4.0]}, "seebeck_mass_in_electron_masses": {"300 K": [3.6, 3.6, 3.6, 3.7], "600 K": [4.0, 4.0, 4.0, 4.2], "900 K": [4.2, 4.2, 4.2, 4.2]}, "highest_power_factor_over_relaxation_time_1e10_W_per_m_K2_s": {"300 K": 14, "600 K": 31, "900 K": 38}, "doping_at_that_power_factor_per_cm3": {"300 K": 5e+20, "600 K": 1e+21, "900 K": 1e+21}, "seebeck_coefficient_at_that_power_factor_microvolt_per_K": {"300 K": 148, "600 K": 184, "900 K": 232}, "gap_of_these_bands_eV": 4.14}, "ground_state": {"method": "r²SCAN+rVV10", "program": "dft", "energy_above_hull_meV_per_atom": 0, "magnetic_order": "none"}, "notes_on_the_results": {"notes": ["The bands are r²SCAN's, corrected by a fit to HSE06's own levels at 38 k-points. Near the edges the fit misses a point that is left out of it by about 5 meV, on average.", "The bands have a gap of 4.14 eV, against a gap of 3.58 eV in r²SCAN with spin–orbit coupling.", "Within 0.3 eV of their top, the valence bands have maxima at the zone-boundary point k = (0, 0.5, 0) (one valley, shared by 2 bands), at Γ (one valley, 0.15 eV lower), at the zone-boundary point k = (0, 0.5, 0.5) (one valley, shared by 2 bands, 0.18 eV lower), at a point near k = (0.25, 0.5, 0) (2 valleys, 0.26 eV lower) and further off at other points. Here k is in the reciprocal axes of the conventional cell. Valleys with a barrier of under 15 meV between them count as one. Where two bands cross, the interpolation can make the crossing look like a valley.", "The sums count the calculated bands' states within 1.2 eV of the band edges, with BoltzTraP2's limit on the Fermi function's argument (fd._FD_XMAX) set to 60. For the second set, our script finds the mean squared velocity at each energy in bins of 0.005 meV, on up to eight randomly shifted k-meshes.", "BoltzTraP2 interpolated the bands from 927 k-points that symmetry leaves distinct, and misses further points near the edges by about 1 meV. The crystal's lattice planes lie up to 9.1 Å apart, so each k-point near a band edge was put on a line of 16 across the zone, at right angles to those planes. As a check, the sums were repeated with lines of half as many, and with a Fourier series that is smoother from one line to the next, each time with other random shifts. That changes the given tables of Seebeck coefficients and conductivities by 2% or less, with a coefficient's size taken as at least 86 μV/K and at most 500.", "The highest power factor is sought among the dopings of 10¹⁷ to 10²¹ per cm³ that give the coefficient the carriers' own sign, and leave the Fermi level within 0.5 eV of the gap. At 600 and 900 K it is still rising at one of those limits."]}, "run_times": {"this_property": ["r²SCAN single point, 2 runs (12 atoms): 5 s (45 k-points) and 9 s (120 k-points) on 4 vCPUs (AMD EPYC).", "r²SCAN single point with band energies, 3 runs (12 atoms, 45 k-points): from 5 s (bands at 59 k-points) to 7 s (bands at 69 k-points) on 16 vCPUs (AMD EPYC), summing to 18 s.", "r²SCAN single point with band energies (12 atoms, 45 k-points, bands at 10 k-points): 6 s on 4 vCPUs (AMD EPYC).", "r²SCAN+SOC single point with band energies, 7 runs (12 atoms, 45 k-points): from 10 s (bands at 8 k-points) to 39 s (bands at 77 k-points) on 16 vCPUs (AMD EPYC), summing to 2.3 min.", "Gaussian-process model of a hybrid's correction to the bands, 3 runs: 1 to 2 s each on 4 vCPUs (AMD EPYC), summing to 5 s.", "HSE06+SOC single point with band energies, 2 runs (12 atoms, 18 k-points, light settings): 87 s (bands at 12 k-points) and 1.9 min (bands at 18 k-points) on 16 vCPUs (AMD EPYC).", "r²SCAN+SOC single point with band energies, 7 runs (12 atoms, 45 k-points): from 25 s (bands at 102 k-points) to 92 s (bands at 103 k-points) on 16 vCPUs (Intel Xeon), summing to 6.8 min.", "BoltzTraP2, band interpolation and Boltzmann transport, 3 runs (12 atoms, 16 bands): from 18 s (495 irreducible k-points) to 22 s (927 irreducible k-points) on 4 vCPUs (AMD EPYC), summing to 59 s.", "BoltzTraP2, band interpolation and search for valleys (12 atoms, 16 bands, 215 irreducible k-points): 3 s on 4 vCPUs (AMD EPYC).", "Together these used 3.5 vCPU-hours."]}}